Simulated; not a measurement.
{"formula": "Cu2Sc2Ge4O13", "space_group": "P2_1/m", "property": "magnetic ground state among collinear orders", "method": {"name": "r²SCAN+U (U = 3 eV on Cu)", "program": "dft", "known_error": "It can choose the wrong order, or give one to a crystal that really has none, and on three antiferromagnets of divalent Cu in our tests, r²SCAN with a U made the strongest coupling 1.3 to 1.9 times the measured one. Its competing phases and elements may have used one too. Put on one zero, their energies agreed within 0.13 meV per atom in nine of ten, but about one magnetic run in fifty ended in another state."}, "notes": ["The moments are spins alone, and a site's is that within a sphere whose radius is about 0.4 of its atom's shortest bond.", "A label such as O6 counts that element's sites, in the structure's order.", "In our tests on ten oxides and oxychlorides of divalent Cu, the gap in r²SCAN with a U missed measured ones by 0.4 eV on average, and was from 1.0 too narrow to 0.4 too wide."], "caution": "Some of these results are doubtful; see the notes after them.", "values": {"magnetic_order": "antiferromagnetic", "kind_of_order_is_decided_in_this_method": true, "net_moment_μB_per_formula_unit": 0.0, "site_moments_μB": {"Cu": [0.72, -0.72], "O6": [0.05, -0.05], "O9": [0.05, -0.05]}, "list_of_orders": [{"order": "spins opposed in all of the Cu–Cu pairs at 3.00 Å, all at 4.31 Å, none at 4.91 Å and none at 9.39 Å", "energy_meV_per_magnetic_atom": -11.6}, {"order": "the ground state's order (spins opposed in all of the Cu–Cu pairs at 3.00 Å, all at 4.31 Å, none at 4.91 Å and all at 9.39 Å)", "energy_meV_per_magnetic_atom": -11.6}, {"order": "spins opposed in all of the Cu–Cu pairs at 3.00 Å, all at 4.31 Å, all at 4.91 Å and all at 9.39 Å", "energy_meV_per_magnetic_atom": -11.4}, {"order": "spins opposed in all of the Cu–Cu pairs at 3.00 Å, all at 4.31 Å, all at 4.91 Å and none at 9.39 Å", "energy_meV_per_magnetic_atom": -11.4}, {"order": "parallel spins", "energy_meV_per_magnetic_atom": 0}]}, "structure": {"cell": {"a": 4.905, "b": 8.723, "c": 12.352, "beta": 95.82}, "sites": [["Cu", "4f", 0.0474, 0.0031, 0.1229], ["Sc", "4f", 0.0474, 0.5604, 0.3722], ["Ge", "2e", 0.3999, 0.25, 0.4856], ["Ge", "2e", 0.5042, 0.25, 0.7683], ["Ge", "2e", 0.6023, 0.25, 0.007], ["Ge", "2e", 0.6679, 0.25, 0.2472], ["O", "2e", 0.2085, 0.25, 0.6773], ["O", "2e", 0.357, 0.25, 0.8939], ["O", "2e", 0.437, 0.25, 0.1269], ["O", "2e", 0.4493, 0.25, 0.3473], ["O", "2e", 0.7115, 0.25, 0.5669], ["O", "4f", 0.1286, 0.585, 0.7495], ["O", "4f", 0.197, 0.5851, 0.9958], ["O", "4f", 0.2103, 0.0819, 0.4962], ["O", "4f", 0.2899, 0.5871, 0.2403]], "relaxed_in": "r²SCAN+U (U = 3 eV on Cu)", "starting_structure": "a measured one from the Crystallography Open Database"}, "ground_state": {"method": "r²SCAN+U", "program": "dft", "energy_above_hull_meV_per_atom": 8}, "notes_on_the_results": {"notes": ["By their coarse meshes of k-points, the list's energies can be several meV off.", "Spins are opposed in all of the Cu–Cu pairs at 3.02 Å and in all at 4.31 Å. The spins form alternating (012) layers, 2.5 Å apart.", "This is the lowest state found from 18 collinear starts. The list's distances and energies, per Cu, are from rougher runs with fewer k-points, on the structure relaxed from parallel spins. With the two compared states relaxed and with the full k-points, this state lies 12.7 meV per Cu below parallel spins. The list leaves out further states, from −10.1 up.", "The electrons with a U may settle in several states, and this is the lowest that a search found in this cell."]}}